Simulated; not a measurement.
{"formula": "MgV2Cl6", "space_group": "C2/m", "property": "band gap", "method": {"name": "HSE06, without phonons or spin–orbit coupling", "program": "dft", "known_error": "In our tests on 44 magnetic insulators of 3d metals, HSE06 missed the measured gap, mostly an edge of absorption, by 0.7 eV on average, and was usually too wide."}, "notes": ["Whether the gap is direct is judged in the zone of the magnetic cell, which is twice as large as the crystal's primitive cell and folds its bands.", "Excitations within a partly filled d shell can absorb light far below this gap.", "The remaining notes are on the crystal's structure and ground state.", "r²SCAN+U+rVV10 can choose the wrong magnetic order, or give one to a crystal that really has none."], "caution": "The crystal's structure or ground state is in some doubt; see the notes after the results.", "values": {"band_gap_eV": 4.36, "gap_type": "direct", "least_direct_gap_eV": 4.36, "sizes_of_the_largest_moments_within_atomic_spheres_μB": {"V": 2.49}}, "structure": {"cell": {"a": 13.212, "b": 3.586, "c": 8.519, "beta": 104.42}, "sites": [["Mg", "2a", 0, 0, 0], ["V", "4i", 0.3331, 0, 0.666], ["Cl", "4i", 0.0319, 0, 0.3017], ["Cl", "4i", 0.3019, 0, 0.3652], ["Cl", "4i", 0.3654, 0, 0.9676]], "relaxed_in": "r²SCAN+U+rVV10 (U = 1 eV on V)", "starting_structure": "a calculated one from the Alexandria database"}, "ground_state": {"method": "r²SCAN+U+rVV10", "program": "dft", "energy_above_hull_meV_per_atom": 0, "band_gap_eV": 3.27, "magnetic_order": "antiferromagnetic"}, "notes_on_the_results": {"notes": ["The remaining notes are on the crystal's structure and ground state.", "In its magnetic order, a distortion strains the crystal by up to 0.4% and shifts atoms by up to 0.02 Å, which is averaged out in the structure that is given."]}, "run_times": {"this_property": ["HSE06 single point with band energies (18 atoms, 18 k-points, bands at 8 k-points, spin-polarised): 48 s on 16 vCPUs (AMD EPYC)."]}}